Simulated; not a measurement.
{"formula": "C10H4Cl5NO2S", "space_group": "P-1", "property": "effective masses", "method": {"name": "r²SCAN+rVV10 without spin–orbit coupling or phonons, as the bare bands' conductivity masses, averaged over each edge's carriers at 300 K", "program": "The DFT code and BoltzTraP2 26.3.1"}, "notes": ["A carrier's mass is the harmonic mean over directions.", "The distance to the next band is the least at one k-point, among the states within 0.1 eV of the edge.", "A density-of-states mass gives the effective density of states at 300 K, and can lie under the conductivity mass where a band isn't parabolic.", "Coordinates of k are in the reciprocal axes of the conventional cell.", "The remaining notes are on the crystal's structure and ground state.", "In a crystal of molecules, the gap in r²SCAN+rVV10 was typically 35 to 45% narrower than by G₀W₀ in our tests."], "values": {"electron_mass_mₑ": 12, "electron_masses_by_direction_mₑ": {"at 8° from b": 5.3, "at 8° from the normal to the ab plane": 20, "normal to the bc plane": 48}, "electron_density_of_states_mass_mₑ": 8.4, "effective_density_of_conduction_states_at_300_K_per_cm3": 6.1e+20, "conduction_bottom_at": "zone-boundary point k = (0, 0.5, 0.5)", "distance_to_the_next_conduction_band_eV": 0.08, "hole_mass_mₑ": 6.4, "hole_masses_by_direction_mₑ": {"at 8° from [10−1]": 2.9, "at 25° from [1−11]": 11, "at 20° from [111]": 27}, "hole_density_of_states_mass_mₑ": 7.5, "effective_density_of_valence_states_at_300_K_per_cm3": 5.2e+20, "valence_top_at": "near k = (0.17, 0.25, −0.28)", "distance_to_the_next_valence_band_eV": 0.01}, "structure": {"cell": {"a": 6.561, "b": 10.566, "c": 10.671, "alpha": 68.87, "beta": 84.59, "gamma": 79.82}, "sites": [["C", "2i", 0.003, 0.3168, 0.022], ["C", "2i", 0.1052, 0.3371, 0.2227], ["C", "2i", 0.1025, 0.6258, 0.7462], ["C", "2i", 0.1587, 0.3078, 0.1059], ["C", "2i", 0.2043, 0.6431, 0.9494], ["C", "2i", 0.2569, 0.6141, 0.8327], ["C", "2i", 0.2613, 0.7257, 0.49], ["C", "2i", 0.3479, 0.7393, 0.3644], ["C", "2i", 0.4007, 0.0982, 0.7159], ["C", "2i", 0.4188, 0.8649, 0.2723], ["H", "2i", 0.2242, 0.3316, 0.2891], ["H", "2i", 0.3187, 0.2771, 0.0802], ["H", "2i", 0.3209, 0.6345, 0.0187], ["H", "2i", 0.417, 0.581, 0.8089], ["O", "2i", 0.2994, 0.5231, 0.3856], ["O", "2i", 0.4477, 0.6472, 0.202], ["N", "2i", 0.3657, 0.6301, 0.3145], ["S", "2i", 0.1696, 0.5803, 0.6011], ["Cl", "2i", 0.068, 0.2766, 0.8783], ["Cl", "2i", 0.2332, 0.2026, 0.5928], ["Cl", "2i", 0.2535, 0.9682, 0.1468], ["Cl", "2i", 0.2394, 0.867, 0.5359], ["Cl", "2i", 0.3214, 0.9479, 0.8163]], "relaxed_in": "r²SCAN+rVV10", "starting_structure": "a measured one from the Crystallography Open Database"}, "ground_state": {"method": "r²SCAN+rVV10", "program": "dft", "energy_above_hull_meV_per_atom": 410, "magnetic_order": "none"}, "notes_on_the_results": {"notes": ["The remaining notes are on the crystal's structure and ground state.", "Its volume ends 7% smaller than in the measured structure from which it began. The calculation leaves out thermal and zero-point expansion."], "on_the_method": {"known_error": "We have no test on crystals of molecules or on bands as narrow as its electrons' and holes', whose masses depend strongly on the functional, and whose real carriers often hop as small polarons."}}, "run_times": {"this_property": ["r²SCAN+rVV10 single point with band energies, 6 runs (46 atoms, 18 k-points): from 10 s (bands at 1 k-point) to 1.7 min (bands at 320 k-points) on 16 vCPUs (Intel Xeon), summing to 5.2 min.", "BoltzTraP2, band interpolation and Boltzmann transport (46 atoms, 7 bands, 490 irreducible k-points): 6 s on 4 vCPUs (AMD EPYC).", "Together these used 84 vCPU-minutes."]}}